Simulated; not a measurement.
{"subject": "A step of wet etching: the Si–H bond of SiH₂(OH)–H, attacked in water by peracetic acid, as an oxidant, with 3 further water molecules", "context": "The molecule can be a dissolved product of etching. The etchant is met in mixtures of HF, H₂O₂ and acetic acid. Clusters and etchants are crossed systematically, so this needn't be a workable etch, and one step's rate isn't a film's etch rate.", "cluster_smiles": "O[SiH2:1][H:2]", "etchant_smiles": "[OH:3][O:4]C(C)=O", "numbered_atoms": "1 is the centre, 2 leaves it, and 3 or an atom like it attacks, and parts from 4. Protons on N, O, S and halogens are free to move, so the names are of the starting forms.", "total_charge": 0, "method": {"search": "A learned potential (OrbMol-v2), with a correction for the solvent that we fitted to DFT, searched at random for the complexes, intermediates and saddles, with protons passing directly or by way of the other molecules. It kept only paths on which the named etchant breaks the named bond, though a water may bind the centre too, and which leave the cluster's other bonds whole. So an attack by another of the molecules, on another bond or on a capping group may be faster. Most of that search ran on a quicker network that we taught to copy the potential, which then refined the lowest. All structures are closed shells, so no path by way of radicals, or of the solid's own electrons and holes, was searched.", "structures_and_vibrations": "B3LYP-D4 in PySCF, in a C-PCM continuum of water with SMD's radii (but at least 2 Å for metals), then converged the lowest candidates, followed each saddle downhill to both its ends by relaxations in short steps, and gave the vibrations, by differences of its forces. Its basis is def2-SVP on H to F, and def2-TZVP on heavier atoms without the main groups' f functions, with diffuse functions on N, chalcogens and halogens. Every structure, vibration and energy here is from DFT or beyond. ", "energies": "Final energies are single points by PySCF, in the def2-TZVPD basis with density fitting, in SMD's continuum of water at 25 °C, with SMD18's radii for Br and I and at least 2 Å for each metal. Elements past Kr have def2's scalar-relativistic core potentials, and there is no other relativity, no spin–orbit coupling and no counterpoise correction. The second continuum is C-PCM, with 1.2 times the van der Waals radii (1.32 Å for H, and at least 2.4 Å for metals) and no surface tensions. The values in a vacuum are on the same structures. There most ions with two or more negative charges don't bind their last electrons, which only the basis holds in. CCSD(T) is a composite estimate of its basis limit in a vacuum, with ωB97M-V's solvation energy added: Hartree–Fock in quadruple zeta, MP2's correlation extrapolated from triple and quadruple zeta (both by PySCF), and Psi4's DLPNO-CCSD(T) less its local MP2 in triple zeta, with its normal cut-offs, but for a tight one on pairs and looser ones on triples. The bases are jun-cc-pV(n+d)Z for H, B to F and Al to Cl, cc-pwCVnZ for the d block, and aug-cc-pwCVnZ less its highest diffuse shell for the heavier p block, with core potentials from Cu on. The d block's outer cores and the heavier p block's d shells are correlated, and other cores are frozen. On 14 small reactions of ours, the local approximation was 0.014 eV (0.6% of their mean size) from canonical CCSD(T) on average, and at most 0.04 eV (3%), and bound every complex a little too weakly.", "charges_and_bond_orders": "Charges, Wiberg's bond orders (both in intrinsic atomic orbitals) and frontier levels are ωB97M-V's in SMD. Atoms are numbered by their lines in that point's own structure, and angles are in degrees.", "free_energies": "A free energy adds to each method's energy the zero-point and thermal terms of a rigid rotor and harmonic oscillator, with Grimme's free-rotor entropy for soft modes, at 1 mol/L. Each state is the lowest arrangement that was found for it, with no symmetry number or entropy of conformers, so values are for one bond. Changes of conformer and of hydrogen bonds, the moves of protons away from an intermediate's centre or within the reactants' and products' complexes, and a metal's uptake of water are all taken to be fast.", "barriers_and_rates": "The barrier is the largest rise in free energy along the path, from the separate reactants, their complex, or any intermediate that is reached before that rise's top. B3LYP-D4, with estimated thermal terms, judges which minima off the path are so reached. But where such a minimum seemed deep enough to raise the barrier, and its way in lay within about 30 kJ/mol of that top, ωB97M-V at 25 °C settles it for all methods. Every method's barrier is along the path that is lowest by ωB97M-V, which needn't be its own lowest. Rates are Eyring's, with no tunnelling or recrossing. The continuum is that of pure water at 25 °C at every temperature, which is a rough stand-in for a hot or concentrated bath, and its own entropy is counted in the energy. Bringing molecules together costs a gas's entropy here, so a barrier from the separate reactants probably grows too fast with temperature, by roughly 15 kJ/mol in 100 K, and these rates give no reliable activation energy."}, "known_errors": "These calculations missed their check against measurements, in every method. On 31 measured rates of molecules in water, ωB97M-V's barriers are 13 kJ/mol (17%) off on average, which is over a hundredfold in rate. It orders 49 of 53 clearly different pairs of molecules' rates rightly, but its differences are about as far off as the measured ones are large. Against 19 etch rates of Si, Ge and their compounds, each taken as one site's barrier, it's 27 kJ/mol (30%) off, and orders only 16 of 21 clear pairs rightly, so it doesn't predict selectivities. Its 22 activation energies are 30 kJ/mol (51%) too low on average. No molecule tested an oxidation, fluoride's attack on Si, or any bond of Si or Ge but Si–O, and nothing tested HfO₂, ZrO₂, a low-k film or any III–V compound but AlN. For Si–Si and Si–H bonds, ωB97M-V's barriers are 4 kJ/mol (5%) off on average against five etch rates of silicon, in baths with no oxidant. In our oxidations by peroxides, ωB97M-V is on average 14 kJ/mol (about 12% of the barrier) above CCSD(T) at 100 highest saddles whose O–O is over 1.7 Å, by up to 49, but on average level with it at 292 shorter ones. So a barrier with a long O–O is probably too high, and its choice between two mechanisms with unlike O–O lengths is unreliable. The products' complex is the lowest oxidised form that was found, which may lie further steps beyond the last saddle. In our own tests, three new searches in place of the one, with an earlier and less thorough way of following them up, moved 102 barriers by 4 kJ/mol (6%) on average, 13 of them by over 10, and by at most 26. Converging and vibrating the structures again in a triple-zeta basis on every atom moved 21 smaller cases' barriers by 1.2 kJ/mol (1.4%) on average, and by at most 4. The forces leave out the grid's response. Adding it, on a finer grid, moved 34 structures' free energies by 0.3 kJ/mol on average (0.4% of a typical barrier), and by at most 3.", "separate_reactants": {"about": "The zero of every level is the cluster alone at 1 mol/L, and the etchant together with its waters at 1 mol/L, each in the continuum.", "cluster": {"centre": "Si2", "centre's_charge": 1.05, "centre's_neighbours": [{"atoms": "Si2–H4", "group": "H, which leaves", "length_ang": 1.485, "bond_order": 0.91, "charge": -0.19}, {"atoms": "Si2–O1", "group": "OH", "length_ang": 1.662, "bond_order": 0.75, "charge": -0.92, "hydrogen_bonds_accepted": 0, "angle_from_the_leaving_atom": 111}, {"atoms": "Si2–H5", "group": "H", "length_ang": 1.485, "bond_order": 0.91, "charge": -0.19, "angle_from_the_leaving_atom": 109}, {"atoms": "Si2–H6", "group": "H", "length_ang": 1.479, "bond_order": 0.93, "charge": -0.17, "angle_from_the_leaving_atom": 110}], "highest_filled_eV": -11.033, "lowest_empty_eV": 0.998}, "etchant_with_its_waters": {"molecules": "C₂H₄O₃ + 3 H₂O", "highest_filled_eV": -11.032}}, "mechanism": "oxidation in several steps", "lowest_path_found": [{"point": "the reactants' complex", "molecules": "C₂H₄O₃ + SiH₄O + 3 H₂O", "free_energy_at_25_C_kJ_per_mol": {"ωB97M-V": 17.5, "PBE0-D3(BJ)": 14.5, "r²SCAN-D4": 14.3, "LC-ωPBE-D3(BJ)": 17.0, "CCSD(T)": 18.7, "ωB97M-V in C-PCM": 20.3}, "energy_without_thermal_terms_by_ωB97M-V_kJ_per_mol": -30.1, "centre": "Si2", "centre's_charge": 1.03, "centre's_neighbours": [{"atoms": "Si2–H3", "group": "H, which leaves", "length_ang": 1.484, "bond_order": 0.91, "charge": -0.19}, {"atoms": "Si2–O1", "group": "OH", "length_ang": 1.654, "bond_order": 0.76, "charge": -0.9, "hydrogen_bonds_accepted": 1, "angle_from_the_leaving_atom": 111}, {"atoms": "Si2–H13", "group": "H", "length_ang": 1.486, "bond_order": 0.91, "charge": -0.18, "angle_from_the_leaving_atom": 109}, {"atoms": "Si2–H14", "group": "H", "length_ang": 1.481, "bond_order": 0.93, "charge": -0.17, "angle_from_the_leaving_atom": 110}]}, {"point": "saddle 1", "what": "Between the two ends of its descents, Si2–O4 forms, H21 moves from O11 to O10 and H23 moves from O4 to O11.", "unstable_mode_per_cm": "556i", "that_mode_mostly_changes": ["O11–H21", "O10–H21"], "free_energy_at_25_C_kJ_per_mol": {"ωB97M-V": 67.1, "PBE0-D3(BJ)": 59.9, "r²SCAN-D4": 52.4, "LC-ωPBE-D3(BJ)": 64.4, "CCSD(T)": 77.1, "ωB97M-V in C-PCM": 77.0}, "energy_without_thermal_terms_by_ωB97M-V_kJ_per_mol": 19.3, "centre": "Si2", "centre's_charge": 1.0, "centre's_neighbours": [{"atoms": "Si2–H3", "group": "H, which leaves", "length_ang": 1.488, "bond_order": 0.87, "charge": -0.21}, {"atoms": "Si2–O1", "group": "OH", "length_ang": 1.77, "bond_order": 0.55, "charge": -0.92, "hydrogen_bonds_accepted": 1, "angle_from_the_leaving_atom": 91}, {"atoms": "Si2–O4", "group": "O(O)", "length_ang": 1.98, "bond_order": 0.37, "charge": -0.51, "hydrogen_bonds_accepted": 1, "angle_from_the_leaving_atom": 78}, {"atoms": "Si2–H13", "group": "H", "length_ang": 1.486, "bond_order": 0.9, "charge": -0.2, "angle_from_the_leaving_atom": 120}, {"atoms": "Si2–H14", "group": "H", "length_ang": 1.489, "bond_order": 0.89, "charge": -0.22, "angle_from_the_leaving_atom": 123}], "other_changing_bonds": [{"atoms": "O4–H23", "length_ang": 1.57, "bond_order": 0.17}, {"atoms": "O10–H21", "length_ang": 1.19, "bond_order": 0.44}, {"atoms": "O11–H21", "length_ang": 1.231, "bond_order": 0.4}, {"atoms": "O11–H23", "length_ang": 1.022, "bond_order": 0.67}]}, {"point": "intermediate 1", "what": "an adduct", "molecules": "SiC₂H₇O₄⁻ + H₃O⁺ + 2 H₂O", "free_energy_at_25_C_kJ_per_mol": {"ωB97M-V": 66.5, "PBE0-D3(BJ)": 60.3, "r²SCAN-D4": 53.0, "LC-ωPBE-D3(BJ)": 65.3, "CCSD(T)": 78.4, "ωB97M-V in C-PCM": 76.3}, "energy_without_thermal_terms_by_ωB97M-V_kJ_per_mol": 11.9, "centre": "Si2", "centre's_charge": 1.01, "centre's_neighbours": [{"atoms": "Si2–H3", "group": "H, which leaves", "length_ang": 1.492, "bond_order": 0.87, "charge": -0.23}, {"atoms": "Si2–O1", "group": "OH", "length_ang": 1.8, "bond_order": 0.52, "charge": -0.91, "hydrogen_bonds_accepted": 1, "angle_from_the_leaving_atom": 95}, {"atoms": "Si2–O4", "group": "O(O)", "length_ang": 1.899, "bond_order": 0.43, "charge": -0.56, "hydrogen_bonds_accepted": 0, "angle_from_the_leaving_atom": 89}, {"atoms": "Si2–H13", "group": "H", "length_ang": 1.49, "bond_order": 0.89, "charge": -0.21, "angle_from_the_leaving_atom": 114}, {"atoms": "Si2–H14", "group": "H", "length_ang": 1.492, "bond_order": 0.86, "charge": -0.21, "angle_from_the_leaving_atom": 125}]}, {"point": "saddle 2", "what": "Between the two ends of its descents, H12 moves from O9 to O1 and H19 moves from O10 to O9.", "unstable_mode_per_cm": "294i", "that_mode_mostly_changes": ["O9–H19", "O10–H19"], "free_energy_at_25_C_kJ_per_mol": {"ωB97M-V": 63.3, "PBE0-D3(BJ)": 56.2, "r²SCAN-D4": 48.5, "LC-ωPBE-D3(BJ)": 61.2, "CCSD(T)": 75.4, "ωB97M-V in C-PCM": 72.2}, "energy_without_thermal_terms_by_ωB97M-V_kJ_per_mol": 12.6, "note": "By ωB97M-V, with the thermal terms, it lies under a neighbouring minimum, and so is no barrier from that side.", "centre": "Si2", "centre's_charge": 1.01, "centre's_neighbours": [{"atoms": "Si2–H3", "group": "H, which leaves", "length_ang": 1.492, "bond_order": 0.86, "charge": -0.21}, {"atoms": "Si2–O1", "group": "OH", "length_ang": 1.807, "bond_order": 0.51, "charge": -0.9, "hydrogen_bonds_accepted": 1, "angle_from_the_leaving_atom": 89}, {"atoms": "Si2–O4", "group": "O(O)", "length_ang": 1.893, "bond_order": 0.43, "charge": -0.56, "hydrogen_bonds_accepted": 0, "angle_from_the_leaving_atom": 80}, {"atoms": "Si2–H13", "group": "H", "length_ang": 1.49, "bond_order": 0.89, "charge": -0.21, "angle_from_the_leaving_atom": 120}, {"atoms": "Si2–H14", "group": "H", "length_ang": 1.491, "bond_order": 0.88, "charge": -0.23, "angle_from_the_leaving_atom": 125}], "other_changing_bonds": [{"atoms": "O1–H12", "length_ang": 1.543, "bond_order": 0.19}, {"atoms": "O9–H12", "length_ang": 1.029, "bond_order": 0.65}, {"atoms": "O9–H19", "length_ang": 1.286, "bond_order": 0.35}, {"atoms": "O10–H19", "length_ang": 1.143, "bond_order": 0.48}]}, {"point": "intermediate 2", "what": "an adduct", "molecules": "SiC₂H₈O₄ + 3 H₂O", "free_energy_at_25_C_kJ_per_mol": {"ωB97M-V": 32.1, "PBE0-D3(BJ)": 33.0, "r²SCAN-D4": 30.8, "LC-ωPBE-D3(BJ)": 34.1, "CCSD(T)": 36.1, "ωB97M-V in C-PCM": 31.8}, "energy_without_thermal_terms_by_ωB97M-V_kJ_per_mol": -19.7, "centre": "Si2", "centre's_charge": 0.98, "centre's_neighbours": [{"atoms": "Si2–H3", "group": "H, which leaves", "length_ang": 1.477, "bond_order": 0.9, "charge": -0.18}, {"atoms": "Si2–O1", "group": "OH₂", "length_ang": 2.084, "bond_order": 0.3, "charge": -0.72, "hydrogen_bonds_accepted": 0, "angle_from_the_leaving_atom": 83}, {"atoms": "Si2–O4", "group": "O(O)", "length_ang": 1.795, "bond_order": 0.52, "charge": -0.54, "hydrogen_bonds_accepted": 0, "angle_from_the_leaving_atom": 89}, {"atoms": "Si2–H13", "group": "H", "length_ang": 1.477, "bond_order": 0.92, "charge": -0.18, "angle_from_the_leaving_atom": 121}, {"atoms": "Si2–H14", "group": "H", "length_ang": 1.477, "bond_order": 0.91, "charge": -0.19, "angle_from_the_leaving_atom": 121}], "imaginary_modes_counted_as_real_per_cm": ["17i"]}, {"point": "saddle 3", "what": "Between the two ends of its descents, H3–O4 forms, Si2–H3 breaks, O4–O5 breaks, H22 moves from O1 to O11, H23 moves from O11 to O10 and H24 moves from O10 to O8.", "unstable_mode_per_cm": "620i", "that_mode_mostly_changes": ["H3–O4", "O4–O5"], "free_energy_at_25_C_kJ_per_mol": {"ωB97M-V": 98.2, "PBE0-D3(BJ)": 80.2, "r²SCAN-D4": 49.1, "LC-ωPBE-D3(BJ)": 114.8, "CCSD(T)": 93.0, "ωB97M-V in C-PCM": 104.7}, "energy_without_thermal_terms_by_ωB97M-V_kJ_per_mol": 50.4, "centre": "Si2", "centre's_charge": 1.1, "centre's_neighbours": [{"atoms": "Si2–H3", "group": "H, which leaves", "length_ang": 1.588, "bond_order": 0.59, "charge": -0.16}, {"atoms": "Si2–O1", "group": "OH₂", "length_ang": 1.821, "bond_order": 0.46, "charge": -0.73, "hydrogen_bonds_accepted": 0, "angle_from_the_leaving_atom": 162}, {"atoms": "Si2–O4", "group": "O(O)", "length_ang": 1.709, "bond_order": 0.66, "charge": -0.55, "hydrogen_bonds_accepted": 0, "angle_from_the_leaving_atom": 65}, {"atoms": "Si2–H13", "group": "H", "length_ang": 1.483, "bond_order": 0.88, "charge": -0.2, "angle_from_the_leaving_atom": 97}, {"atoms": "Si2–H14", "group": "H", "length_ang": 1.485, "bond_order": 0.87, "charge": -0.21, "angle_from_the_leaving_atom": 97}], "other_changing_bonds": [{"atoms": "O1–H22", "length_ang": 1.029, "bond_order": 0.64}, {"atoms": "H3–O4", "length_ang": 1.773, "bond_order": 0.19}, {"atoms": "O4–O5", "length_ang": 1.67, "bond_order": 0.69}, {"atoms": "O11–H22", "length_ang": 1.525, "bond_order": 0.19}]}, {"point": "the products' complex", "molecules": "C₂H₄O₂ + SiH₄O₂ + 3 H₂O", "free_energy_at_25_C_kJ_per_mol": {"ωB97M-V": -428.0, "PBE0-D3(BJ)": -426.7, "r²SCAN-D4": -423.8, "LC-ωPBE-D3(BJ)": -429.2, "CCSD(T)": -436.0, "ωB97M-V in C-PCM": -426.5}, "energy_without_thermal_terms_by_ωB97M-V_kJ_per_mol": -488.8, "centre": "Si2", "centre's_charge": 1.39, "centre's_neighbours": [{"atoms": "Si2–H3", "group": "H(O), which leaves", "length_ang": 2.289, "bond_order": 0, "charge": 0.39}, {"atoms": "Si2–O1", "group": "OH", "length_ang": 1.639, "bond_order": 0.79, "charge": -0.94, "hydrogen_bonds_accepted": 0}, {"atoms": "Si2–O4", "group": "OH", "length_ang": 1.654, "bond_order": 0.74, "charge": -0.9, "hydrogen_bonds_accepted": 1}, {"atoms": "Si2–H13", "group": "H", "length_ang": 1.48, "bond_order": 0.88, "charge": -0.21}, {"atoms": "Si2–H14", "group": "H", "length_ang": 1.481, "bond_order": 0.87, "charge": -0.21}]}], "barrier": {"at_25_C_kJ_per_mol": {"ωB97M-V": 98.2, "PBE0-D3(BJ)": 80.2, "r²SCAN-D4": 53.0, "LC-ωPBE-D3(BJ)": 114.8, "CCSD(T)": 93.0, "ωB97M-V in C-PCM": 104.7}, "range_over_the_methods_kJ_per_mol": 61.8, "that_range_as_percent_of_ωB97M-V's_barrier": 63, "by_ωB97M-V_it_runs": "from the separate reactants to saddle 3", "its_parts_by_ωB97M-V_kJ_per_mol": {"energy_in_a_vacuum": 65.6, "the_continuum": -15.2, "zero_point_energy": 1.3, "thermal_enthalpy": -0.7, "minus_T_times_entropy": 47.2}, "the_same_rise_by_the_structures'_B3LYP-D4_kJ_per_mol": 80.0}, "rates": [{"celsius": 25, "barrier_by_ωB97M-V_kJ_per_mol": 98.2, "log10_of_the_rate_per_second_with_1_mol_per_L_of_etchant": {"ωB97M-V": -4.4, "PBE0-D3(BJ)": -1.3, "r²SCAN-D4": 3.5, "LC-ωPBE-D3(BJ)": -7.3, "CCSD(T)": -3.5, "ωB97M-V in C-PCM": -5.5}, "log10_of_the_dilute_rate_constant_from_the_separate_reactants_by_ωB97M-V_L_per_mol_s": -4.4}, {"celsius": 80, "barrier_by_ωB97M-V_kJ_per_mol": 107.1, "log10_of_the_rate_per_second_with_1_mol_per_L_of_etchant": {"ωB97M-V": -3.0, "PBE0-D3(BJ)": -0.3, "r²SCAN-D4": 3.6, "LC-ωPBE-D3(BJ)": -5.4, "CCSD(T)": -2.2, "ωB97M-V in C-PCM": -3.9}}], "net_reaction": {"about": "That bond's reaction with the neutral reagent, between separate molecules in the continuum with no explicit water, each at 1 mol/L but for water, which is pure. The path's own products may differ from these, as by taking up water. Against eight measured equilibria, ωB97M-V's net reactions are 28 kJ/mol (109%) too favourable for the four in which HF replaces a borate's OH, and 6 (47%) off on average for the rest.", "smiles": "CC(=O)OO + O[SiH3] >> CC(=O)O + O[SiH2]O", "free_energy_at_25_C_kJ_per_mol": {"ωB97M-V": -445.0, "PBE0-D3(BJ)": -436.2, "r²SCAN-D4": -432.1, "LC-ωPBE-D3(BJ)": -446.1, "CCSD(T)": -454.2, "ωB97M-V in C-PCM": -440.5}, "energy_without_thermal_terms_by_ωB97M-V_kJ_per_mol": -453.6}, "other_saddles_or_held_points": {"about": "These are the structures' own B3LYP-D4 energies, with no thermal terms, above the reactants' complex. None is on the paths above.", "list": [{"between": ["the products' complex", "intermediate 1"], "is_a_saddle": true, "energy_kJ_per_mol": 71.9, "changing_bonds_ang": ["Si–H 1.59", "H–O 1.78", "O–O 1.65"]}, {"between": ["the reactants' complex", "the products' complex"], "is_a_saddle": true, "energy_kJ_per_mol": 83.2, "changing_bonds_ang": ["Si–H 1.56", "Si–O 1.86", "H–O 1.73", "O–O 1.69", "O–H 1.52", "O–H 1.03"]}]}, "starts_in_the_search": 7874, "series": ["Si–H, with H or OH on the centre, in which what changes is the number of OH groups on the centre", "SiH₂(OH)–H with each etchant"], "structures_ang": {"the separate cluster": ["O 1.187 0.352 0.331", "Si -0.380 0.057 -0.139", "H 1.720 -0.392 0.653", "H -0.431 -0.914 -1.261", "H -1.188 -0.471 0.990", "H -0.908 1.368 -0.574"], "the reactants' complex": ["O -0.404 -1.372 -0.686", "Si 0.825 -2.478 -0.696", "H 2.146 -1.813 -0.814", "O -0.817 -0.003 3.080", "O 0.413 0.063 2.353", "C 0.425 1.020 1.398", "C 1.759 1.083 0.722", "O -0.537 1.720 1.151", "O -2.241 -1.276 1.302", "O -0.635 2.887 -1.374", "O -0.473 0.451 -2.594", "H -0.541 1.360 -2.203", "H 0.677 -3.438 -1.821", "H 0.739 -3.207 0.590", "H -1.410 -0.535 2.446", "H 1.602 1.021 -0.364", "H 2.207 2.063 0.948", "H 2.428 0.282 1.057", "H -1.611 -1.333 0.539", "H -2.451 -2.195 1.530", "H -0.564 2.589 -0.440", "H 0.156 3.426 -1.527", "H -0.458 -0.680 -1.412", "H -1.237 0.366 -3.185"], "saddle 1": ["O 1.968 1.833 1.318", "Si 0.657 1.184 0.321", "H -0.235 1.104 1.508", "O -0.968 0.343 -0.438", "O -0.785 0.007 -1.825", "C -1.595 0.689 -2.654", "C -1.344 0.300 -4.083", "O -2.410 1.510 -2.281", "O 2.222 -0.227 3.058", "O 0.163 -1.810 2.886", "O -0.967 -1.957 0.751", "H 2.218 0.561 2.446", "H 0.514 2.302 -0.647", "H 1.409 0.010 -0.201", "H 2.792 2.021 0.844", "H -0.651 -0.547 -4.167", "H -0.923 1.173 -4.607", "H -2.306 0.052 -4.554", "H 0.963 -1.176 2.906", "H 3.040 -0.707 2.857", "H -0.398 -1.852 1.838", "H -0.459 -1.494 3.563", "H -1.024 -1.058 0.268", "H -1.879 -2.262 0.893"], "intermediate 1": ["O 2.417 0.531 -1.535", "Si 0.890 1.170 -0.827", "H 0.129 -0.099 -1.016", "O -0.532 1.842 0.237", "O -1.794 1.706 -0.448", "C -2.566 0.732 0.040", "C -3.872 0.643 -0.692", "O -2.246 0.009 0.972", "O 1.407 -2.240 1.237", "O 0.073 -0.400 2.343", "O 3.360 -1.298 0.059", "H 0.829 -2.687 0.594", "H 0.644 2.190 -1.886", "H 1.640 1.532 0.412", "H 2.321 0.185 -2.435", "H -3.964 -0.368 -1.117", "H -3.951 1.393 -1.489", "H -4.688 0.781 0.034", "H 2.260 -1.838 0.700", "H 0.853 -1.465 1.670", "H -0.705 -0.129 1.793", "H 0.622 0.397 2.418", "H 3.831 -1.980 -0.447", "H 3.042 -0.607 -0.616"], "saddle 2": ["O 1.518 2.031 1.393", "Si -0.084 1.492 0.754", "H -0.367 0.858 2.074", "O -1.767 0.708 0.382", "O -2.137 0.906 -0.997", "C -2.028 -0.196 -1.745", "C -2.460 0.054 -3.159", "O -1.638 -1.273 -1.320", "O 2.851 -0.012 2.197", "O 2.077 -1.885 0.858", "O -0.473 -2.115 1.013", "H 2.373 0.843 1.881", "H -0.588 2.861 0.450", "H 0.495 0.783 -0.423", "H 2.043 2.548 0.763", "H -3.339 -0.576 -3.368", "H -1.650 -0.261 -3.834", "H -2.711 1.107 -3.335", "H 2.455 -0.998 1.473", "H 3.803 0.132 2.068", "H 2.302 -1.729 -0.075", "H 1.051 -1.952 0.912", "H -0.929 -1.689 0.245", "H -0.795 -1.638 1.794"], "intermediate 2": ["O 1.815 2.191 1.056", "Si 0.191 1.563 -0.089", "H -0.565 1.843 1.148", "O -1.351 1.082 -0.872", "O -1.095 0.651 -2.222", "C -1.283 -0.672 -2.398", "C -1.060 -1.058 -3.829", "O -1.599 -1.433 -1.503", "O 1.961 0.649 3.177", "O 0.736 -1.622 2.348", "O -1.759 -1.256 1.278", "H 1.941 1.617 1.878", "H 0.576 2.660 -1.000", "H 0.909 0.286 -0.277", "H 2.668 2.189 0.590", "H -2.007 -1.453 -4.228", "H -0.314 -1.866 -3.858", "H -0.725 -0.210 -4.439", "H 1.521 -0.203 2.912", "H 2.864 0.403 3.431", "H -0.169 -1.478 1.969", "H 0.615 -2.288 3.042", "H -1.714 -1.167 0.300", "H -2.157 -0.428 1.587"], "saddle 3": ["O -0.579 1.404 0.615", "Si -2.001 0.653 1.470", "H -3.161 -0.348 1.885", "O -2.260 -0.643 0.387", "O -1.343 -0.719 -1.007", "C -0.229 -1.390 -0.834", "C 0.657 -1.359 -2.055", "O 0.090 -1.951 0.213", "O -0.679 1.996 -1.918", "O 2.691 -1.509 0.955", "O 1.866 1.060 1.256", "H -0.619 1.675 -0.361", "H -2.838 1.870 1.339", "H -1.217 0.545 2.726", "H 2.903 -1.963 1.785", "H 1.414 -0.576 -1.889", "H 0.096 -1.118 -2.967", "H 1.170 -2.325 -2.158", "H -1.318 2.690 -2.147", "H -1.072 1.169 -2.246", "H 2.021 1.348 2.169", "H 0.396 1.213 0.883", "H 2.208 0.127 1.206", "H 1.804 -1.848 0.694"], "the products' complex": ["O -1.698 -0.337 1.713", "Si -0.346 -0.819 2.504", "H 1.037 -0.924 0.683", "O 1.030 -0.590 1.616", "O -0.436 -0.197 -1.976", "C 0.073 -1.388 -1.734", "C -0.505 -2.476 -2.590", "O 0.939 -1.587 -0.881", "O -1.782 2.194 0.835", "O 2.287 1.791 1.186", "O 0.443 1.962 -0.767", "H -1.768 0.608 1.400", "H -0.555 -2.255 2.792", "H -0.112 -0.044 3.744", "H 1.930 0.911 1.457", "H -0.384 -2.216 -3.652", "H -1.586 -2.551 -2.391", "H -0.020 -3.435 -2.374", "H -1.023 2.208 0.204", "H -2.566 2.376 0.295", "H 1.199 1.954 -0.118", "H 3.202 1.622 0.913", "H 0.654 2.644 -1.423", "H -0.014 0.547 -1.437"]}, "run_times": ["search by a learned potential (OrbMol-v2) plus a model of solvation (24 atoms): 563 s on 32 vCPUs (AMD EPYC).", "convergence of saddles, with the descents to their ends, by B3LYP-D4 in C-PCM water, in PySCF, 5 runs (24 atoms): 371 to 603 s each on 8 vCPUs (AMD EPYC, Intel Xeon).", "relaxation of the lowest candidates by B3LYP-D4 in C-PCM water, in PySCF, 4 runs (24 atoms): 278 to 402 s each on 8 vCPUs (AMD EPYC, Intel Xeon).", "vibrations by B3LYP-D4 in C-PCM water, in PySCF, 8 runs (18 to 24 atoms): 214 to 589 s each on 16 vCPUs (AMD EPYC, Intel Xeon).", "def2-TZVPD single points in PySCF, in four functionals in SMD water, and in ωB97M-V also in C-PCM and a vacuum, 14 runs (6 to 24 atoms): 39 to 842 s each on 4 vCPUs (AMD EPYC, Intel Xeon).", "search by a learned potential (OrbMol-v2) plus a model of solvation, 4 runs (6 to 9 atoms): 18 to 279 s each on 4 vCPUs (AMD EPYC).", "relaxation of the lowest candidates by B3LYP-D4 in C-PCM water, in PySCF, 5 runs (6 to 18 atoms): 17 to 246 s each on 4 vCPUs (AMD EPYC).", "vibrations by B3LYP-D4 in C-PCM water, in PySCF, 4 runs (6 to 9 atoms): 21 to 58 s each on 4 vCPUs (AMD EPYC).", "search by a learned potential (OrbMol-v2) plus a model of solvation (18 atoms): 634 s on 16 vCPUs (AMD EPYC)."]}